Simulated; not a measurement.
{"formula": "Y3InO", "space_group": "P1", "property": "plasma frequency and Fermi velocity", "method": {"name": "r²SCAN+rVV10", "program": "The DFT code and BoltzTraP2 26.3.1", "known_error": "In our tests on 28 metals, its plasma frequencies missed the measured ones by 13% in the median and were mostly too high, most of all in the magnets Fe and FeSn, at 1.7 and 2.6 times the measured."}, "notes": ["BoltzTraP2 interpolated the bands from 1234 irreducible k-points. The sums over the Fermi surface are at 300 K, without spin–orbit coupling. The plasma frequency is Drude's, unscreened. All electrons are taken to have one mean free path λ, which isn't calculated. Correlations that make electrons heavier are left out.", "These are the figures of the magnetic order that is given, and can change much with that order."], "caution": "The crystal's structure or ground state is in some doubt; see the notes after the results.", "structure": {"cell": {"a": 6.412, "b": 6.562, "c": 6.817, "alpha": 91.34, "beta": 117.39, "gamma": 97.92}, "sites": [["Y", "1a", 0, 0, 0], ["Y", "1a", 0.059, 0.3958, 0.7048], ["Y", "1a", 0.2019, 0.5567, 0.261], ["Y", "1a", 0.4442, 0.0857, 0.5619], ["Y", "1a", 0.6026, 0.3065, 0.1331], ["Y", "1a", 0.8632, 0.8517, 0.4353], ["In", "1a", 0.4261, 0.8271, 0.9475], ["In", "1a", 0.6391, 0.5678, 0.7439], ["O", "1a", 0.135, 0.8705, 0.3186], ["O", "1a", 0.2328, 0.3015, 0.0593]], "relaxed_in": "r²SCAN+rVV10", "starting_structure": "a calculated one from the Alexandria database"}, "values": {"plasma_frequency_eV": 1.31, "rms_fermi_velocity_1e5_m_per_s": 1.96, "resistivity_times_mean_free_path_1e-16_ohm_m2": 59.7, "lowest_plasma_frequency_eV": 1.12, "highest_plasma_frequency_eV": 1.48, "resistivity_times_mean_free_path_along_best_axis_1e-16_ohm_m2": 50.9, "resistivity_times_mean_free_path_along_worst_axis_1e-16_ohm_m2": 77.0, "spin_polarisation_of_current_percent": 53}, "ground_state": {"method": "r²SCAN+rVV10", "program": "dft", "energy_above_hull_meV_per_atom": 83, "magnetic_order": "ferromagnetic", "kind_of_order_is_decided_in_this_method": false}, "notes_on_the_results": {"notes": ["The plasma frequency is 1.48 eV at 13° from [101], 1.32 at 5° from [10−1] and 1.12 at 4° from b, with a root mean square of 1.31.", "The resistivity times λ is 50.9 × 10⁻¹⁶ Ω m² at 16° from the normal to the bc plane, 56.9 at 18° from c and 77.0 at 6° from b, with a harmonic mean of 59.7.", "The mean plasma frequency is 1.15 eV for the majority spin and 0.64 eV for the minority spin, which add in squares. In these sums the two spins have 0.32 and 0.11 states per eV and atom, with root-mean-square velocities of 1.99 and 1.88 × 10⁵ m/s. With one relaxation time, the current's spin polarisation is 53%, in favour of the majority spin.", "The remaining notes are on the crystal's structure and ground state.", "The crystal lies 83 meV per atom above another structure of this formula, one built by analogy with a form of Pr₃InO, in space group Pm-3m.", "DFT often gives a metal weak moments that the real one lacks, so this one's may not be real."]}, "run_times": {"this_property": ["r²SCAN+rVV10 single point with band energies, 5 runs (10 atoms, 384 k-points, spin-polarised): from 2.7 min (bands at 170 k-points) to 4.3 min (bands at 452 k-points) on 16 vCPUs, summing to 16 min.", "BoltzTraP2, band interpolation and Boltzmann transport, 3 runs (10 atoms, 10 bands): from 6 s (170 irreducible k-points) to 12 s (1,234 irreducible k-points) on 4 vCPUs (AMD EPYC), summing to 24 s.", "Together these used 4.4 vCPU-hours."]}}